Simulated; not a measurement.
{"formula": "La4AgGaO", "space_group": "Cmcm", "property": "plasma frequency and Fermi velocity", "method": {"name": "r²SCAN", "program": "The DFT code and BoltzTraP2 26.3.1", "known_error": "In our tests on 28 metals, its plasma frequencies missed the measured ones by 13% in the median and were mostly too high, most of all in the magnets Fe and FeSn, at 1.7 and 2.6 times the measured."}, "notes": ["BoltzTraP2 interpolated the bands from 688 irreducible k-points. The sums over the Fermi surface are at 300 K, without spin–orbit coupling. The plasma frequency is Drude's, unscreened. All electrons are taken to have one mean free path λ, which isn't calculated. Correlations that make electrons heavier are left out.", "The remaining notes are on the crystal's structure and ground state.", "r²SCAN puts Cu's and Ag's filled d levels too high, so such a compound's gap is typically 0.6 to 1.1 eV too narrow, and can close."], "caution": "Some of these results are doubtful; see the notes after them.", "structure": {"cell": {"a": 7.109, "b": 15.296, "c": 7.11}, "sites": [["La", "4c", 0, 0.0664, 0.25], ["La", "4c", 0, 0.4319, 0.25], ["La", "8d", 0.25, 0.25, 0], ["Ag", "4c", 0, 0.6202, 0.25], ["Ga", "4c", 0, 0.8715, 0.25], ["O", "4c", 0, 0.2487, 0.25]], "relaxed_in": "r²SCAN", "starting_structure": "a calculated one from the Alexandria database"}, "values": {"plasma_frequency_eV": 1.09, "rms_fermi_velocity_1e5_m_per_s": 2.19, "resistivity_times_mean_free_path_1e-16_ohm_m2": 100, "lowest_plasma_frequency_eV": 0.97, "highest_plasma_frequency_eV": 1.23, "resistivity_times_mean_free_path_along_best_axis_1e-16_ohm_m2": 86.1, "resistivity_times_mean_free_path_along_worst_axis_1e-16_ohm_m2": 121}, "ground_state": {"method": "r²SCAN", "program": "dft", "energy_above_hull_meV_per_atom": 50, "magnetic_order": "none"}, "notes_on_the_results": {"notes": ["The plasma frequency is 1.23 eV along b, 1.05 along c and 0.97 along a, with a root mean square of 1.09. On their own k-mesh, these sums have 0.26 states per eV and atom at the Fermi level.", "The resistivity times λ is 86.1 × 10⁻¹⁶ Ω m² along b, 99.3 along c and 121 along a, with a harmonic mean of 100.", "In this method it has few carriers, whose number rests on a slight overlap of the bands, so these figures are only rough."]}, "run_times": {"this_property": ["r²SCAN single point with band energies, 7 runs (14 atoms, 144 k-points): from 14 s (bands at 42 k-points) to 79 s (bands at 688 k-points) on 16 vCPUs, summing to 5.2 min.", "BoltzTraP2, band interpolation and Boltzmann transport, 4 runs (14 atoms, 9 bands): from 3 s (42 irreducible k-points) to 4 s (688 irreducible k-points) on 4 vCPUs (Intel Xeon), summing to 13 s.", "Together these used 85 vCPU-minutes."]}}